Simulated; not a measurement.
{"formula": "ScWN3", "space_group": "R3c", "property": "refractive index and optical absorption", "method": {"name": "r²SCAN by independent particles, moved to HSE06's gap, without excitons, local fields, phonons or spin–orbit coupling", "program": "dft", "known_error": "In our tests on 54 crystals with direct gaps over 1.2 eV, it missed the refractive index measured below the gap by 3% on average, while Abbe numbers were about a quarter too high, and absorption near the edge was often only half the measured."}, "notes": ["If p, d or f levels of W form a band edge, spin–orbit coupling mixes them, which can brighten a weak or forbidden transition, though not one that parity forbids.", "The onsets share the error of HSE06's gap. In our tests on 150 semiconductors to which it gave 1 to 4 eV, HSE06 missed the measured gap by 0.3 eV on average, and was up to about 1 eV too narrow in ionic ones.", "Coordinates of k are in the reciprocal axes of the conventional cell.", "The remaining notes are on the crystal's structure and ground state.", "The gap in r²SCAN is typically 20 to 30% too narrow, by our tests.", "With spin–orbit coupling a gap in r²SCAN is usually too narrow, so it needn't be nearer the real one than the gap without."], "caution": "Some of these results are doubtful; see the notes after them.", "values": {"refractive_index_at_long_wavelengths": 3.21, "electronic_permittivity": 10.3, "refractive_index_at_589_nm": 3.68, "refractive_index_at_589_nm_by_polarisation": {"across c": 3.89, "along c": 3.23}, "birefringence_at_long_wavelengths": 0.457, "birefringence_at_589_nm": 0.662, "abbe_number": null, "onset_of_direct_absorption_at_1_per_μm_eV": 2.52, "onset_above_band_gap_eV": 0.06, "onset_of_direct_absorption_at_10_per_μm_eV": 2.68, "direct_absorption_at_589_nm_per_μm": 0, "efficiency_of_an_ideal_solar_cell_0.5_μm_thick_by_direct_absorption_percent": 11.8}, "structure": {"cell": {"a": 5.318, "c": 14.16}, "sites": [["Sc", "6a", 0, 0, 0], ["W", "6a", 0, 0, 0.2207], ["N", "18b", 0.0545, 0.3402, 0.2782]], "relaxed_in": "r²SCAN", "starting_structure": "a calculated one from the Alexandria database"}, "ground_state": {"method": "r²SCAN", "program": "dft", "energy_above_hull_meV_per_atom": 49, "magnetic_order": "none"}, "notes_on_the_results": {"notes": ["Every transition is moved up by 0.66 eV, which makes the least direct gap 2.52 eV, as in HSE06. The band gap in HSE06 is 2.45 eV, and without phonons nothing is absorbed between the two.", "The transition across r²SCAN's least direct gap, at a point near k = (0.31, 0.31, 0), is weak: its Kane energy 2|p|²/m is 0.76 eV, as a mean over polarisations (1.0 across c and 0.19 along c). The first transition at that point whose mean Kane energy is 1 eV or more lies 0.65 eV higher.", "The polarisations' onsets lie close together: their spread, from where one reaches 1 per μm to where all do, is 0.02 eV.", "Up to 10 eV, the mean ε₂, smoothed, has peaks of 13 at 3.9 eV, 14 at 4.7 eV and 7.8 at 8.6 eV.", "The mean index rises by 0.7987 from 656 to 486 nm, for an Abbe number of 3.4, which doesn't count, since the crystal absorbs at or near those wavelengths.", "Sunlight (AM1.5G) offers 6.8 mA/cm² above the band gap of 2.45 eV, of which a film 500 nm thick on a mirror, with no reflection at its front, absorbs 6.0 by direct transitions. With only the radiative loss of a perfect absorber with that gap, a film's efficiency would be 11.8%.", "Spin–orbit coupling, which is left out, narrows the least direct gap by 0.14 eV, and may move the onsets by as much."]}, "run_times": {"this_property": ["HSE06 single point with band energies (10 atoms, 108 k-points, bands at 6 k-points): 23 s on 16 vCPUs (AMD EPYC).", "r²SCAN single point with independent-particle optics, 2 runs (10 atoms, 162 k-points): 12 s (1 k-point for the optics, 35 empty bands) and 6.5 min (48 empty bands) on 4 vCPUs (AMD EPYC).", "Together these used 33 vCPU-minutes."]}}